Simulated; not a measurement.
{"formula": "EuH2", "space_group": "P6_3/mmc", "property": "magnetic ground state among collinear orders", "method": {"name": "r²SCAN", "program": "dft", "known_error": "On compounds whose moments are Eu's in our tests, it told rightly whether a magnet has a net moment or is an antiferromagnet in 40 of 65, gave a net moment to 25 of the 51 antiferromagnets, and gave moments to all 6 that have no magnetic order. Its competing phases and elements may have used one too. Put on one zero, their energies agreed within 0.13 meV per atom in nine of ten, but about one magnetic run in fifty ended in another state."}, "notes": ["The moments are spins alone, and a site's is that within a sphere whose radius is about 0.4 of its atom's shortest bond.", "The polarisation is averaged over about 0.1 eV.", "r²SCAN can make the volume of a compound of divalent Eu 5% too small.", "r²SCAN can choose the wrong magnetic order in a metal."], "caution": "Some of these results are doubtful; see the notes after them.", "structure": {"cell": {"a": 3.989, "c": 5.469}, "sites": [["Eu", "2c", "1/3", "2/3", 0.25], ["H", "2a", 0, 0, 0], ["H", "2d", "1/3", "2/3", 0.75]], "relaxed_in": "r²SCAN", "starting_structure": "a calculated one from the Open Quantum Materials Database"}, "values": {"magnetic_order": "ferromagnetic", "kind_of_order_is_decided_in_this_method": true, "net_moment_μB_per_formula_unit": 7.0, "magnetisation_T": 2.16, "site_moments_μB": {"Eu": 6.58}, "spin_polarisation_at_fermi_level_percent": 100, "whole_band_gap_of_the_insulating_spin_eV": 2.23, "list_of_orders": [{"order": "parallel spins", "energy_meV_per_magnetic_atom": 0}, {"order": "spins opposed in 1/3 of the Eu–Eu pairs at 3.58 Å, 2/3 at 3.99 Å and 2/3 at 5.36 Å", "energy_meV_per_magnetic_atom": 27}, {"order": "spins opposed in 1/3 of the Eu–Eu pairs at 3.58 Å, 2/3 at 3.99 Å and all at 5.36 Å", "energy_meV_per_magnetic_atom": 28}, {"order": "spins opposed in half of the Eu–Eu pairs at 3.58 Å, none at 3.99 Å and half at 5.36 Å", "energy_meV_per_magnetic_atom": 35}, {"order": "spins opposed in all of the Eu–Eu pairs at 3.58 Å, none at 3.99 Å and all at 5.36 Å", "energy_meV_per_magnetic_atom": 66}]}, "ground_state": {"method": "r²SCAN", "program": "dft", "energy_above_hull_meV_per_atom": 35}, "notes_on_the_results": {"notes": ["By their coarse meshes of k-points, the list's energies can be several meV off.", "The crystal lies 35 meV per atom above another structure of this formula, a measured one (COD 1521434) in space group Pnma.", "This is the lowest state found from seven collinear starts. The list's distances and energies, per Eu, are from rougher runs with fewer k-points, on the structure relaxed from parallel spins. With the two compared states relaxed and with the full k-points, the best other state lies 28 meV per Eu higher. The list leaves out further states, from +42 up.", "It is a half-metal, with its gap in the minority spin. r²SCAN puts europium's filled 4f states too high, which often closes a gap, and then makes its magnetic order and spin polarisation unreliable. In that functional the crystal's electrons nearly fill whole bands, so the real one may well be a semiconductor."]}}